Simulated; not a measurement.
{"formula": "LiYW2O8", "space_group": "P2/c", "property": "surface energy and band edges", "of": {"face": "(1 0 0)", "termination": "O, with half a plane of Li at 0.68 Å and O at 1.70 Å beneath it as cut"}, "method": {"name": "r²SCAN on a slab, with HSE06 for the band edges that are marked so", "program": "dft", "known_error": "In our tests on ten faces, ionisation energies were on average 0.4 eV off in HSE06 and 0.8 in r²SCAN, and up to 1.1 and 1.7 too low (MgO), and seven faces' affinities 0.3 and 0.4 eV off on average, and up to 0.9 and 1.2; the surface energy is untested."}, "notes": ["The cut isn't flat, but goes round some atoms.", "The cut breaks 6.2 Li–O (2.03 to 2.09 Å), 6.2 W–O (2.08 Å) and 6.2 Y–O (2.22 Å) bonds per nm², besides 3.1 Li–O (2.77 Å) contacts, for the two new faces together.", "The slab is bare and stoichiometric. A learned potential (PET-OMat) chose its cut and starting positions, from which r²SCAN relaxed it, with its middle held. A reconstruction may have been missed.", "The values leave out spin–orbit coupling.", "The remaining notes are on the crystal's structure and ground state.", "In a wide-gap oxide of Ti, V, Nb, Ta, Mo or W, the gap in r²SCAN is typically 0 to 15% below the measured edge of absorption, by our tests."], "caution": "Some of these results are doubtful; see the notes after them.", "structure": {"cell": {"a": 4.973, "b": 5.891, "c": 10.895, "beta": 113.89}, "sites": [["Li", "2e", 0, 0.2466, 0.25], ["Y", "2f", 0.5, 0.8113, 0.25], ["W", "4g", 0.266, 0.3204, 0.018], ["O", "4g", 0.1489, 0.3923, 0.5954], ["O", "4g", 0.2256, 0.1309, 0.1363], ["O", "4g", 0.2861, 0.1334, 0.893], ["O", "4g", 0.3515, 0.4132, 0.387]], "relaxed_in": "r²SCAN", "starting_structure": "a calculated one from the Materials Project", "slab": {"atoms": 120, "thickness_A": 22.7, "surface_cell": {"a": 5.89, "b": 10.89, "gamma": 90.0}}}, "values": {"surface_energy_J_per_m2": 0.47, "ionisation_energy_eV": 7.57, "electron_affinity_eV": 3.52, "ionisation_energy_hse06_eV": 8.33, "electron_affinity_hse06_eV": 3.21, "gap_at_face_eV": 4.05, "tensile_surface_stress_averaged_over_directions_N_per_m": 1.2, "outer_atoms_move_out_from_slab_middle_A": {"O": -1.28}}, "ground_state": {"method": "r²SCAN", "program": "dft", "energy_above_hull_meV_per_atom": 0, "magnetic_order": "none"}, "notes_on_the_results": {"notes": ["Relaxing forms new Li–O bonds of 1.96 Å in place of severed ones.", "It moves O atoms by up to 2.1 Å, so the values are of a face that has rearranged, and may no longer end as it was cut.", "Another cut of this face gives 0.47 J/m²."]}, "run_times": {"this_property": ["The learned potential PET-OMat, first guess at the structure, which DFT may not use (24 atoms): 11 s on 4 vCPUs (AMD EPYC).", "The learned potential PET-OMat, screening and relaxations of candidate slabs, 4 runs: from 2.0 min (at most 128 atoms, 1 face) to 15 min (at most 128 atoms, 14 faces) on 16 vCPUs (AMD EPYC), summing to 25 min.", "r²SCAN relaxation in a fixed cell, 10 runs (cell with vacuum): from 17 s (48 atoms, 8 k-points, 6 steps) to 81 s (120 atoms, 6 k-points, 8 steps) on 16 vCPUs (AMD EPYC), summing to 7.6 min.", "r²SCAN single point, 14 runs (cell with vacuum): from 14 s (48 atoms, 15 k-points) to 63 s (120 atoms, 8 k-points) on 16 vCPUs (AMD EPYC), summing to 6.2 min.", "r²SCAN single point, 4 runs: from 11 s (24 atoms, 50 k-points) to 19 s (48 atoms, 6 k-points, cell with vacuum) on 4 vCPUs (AMD EPYC), summing to 55 s.", "r²SCAN single point with band energies, 5 runs (bands at 22 k-points, cell with vacuum): from 46 s (72 atoms, 15 k-points) to 83 s (120 atoms, 8 k-points) on 16 vCPUs (AMD EPYC), summing to 5.2 min.", "r²SCAN single point with band energies, 2 runs (24 atoms, bands at 1 k-point): 7 s (16 k-points) and 10 s (30 k-points) on 4 vCPUs (AMD EPYC).", "HSE06 single point with band energies (24 atoms, 16 k-points, bands at 2 k-points): 15 s on 16 vCPUs (AMD EPYC).", "HSE06 single point, 5 runs (6 k-points, cell with vacuum): from 48 s (48 atoms) to 2.2 min (72 atoms) on 16 vCPUs (AMD EPYC), summing to 9.2 min.", "Together these used 14 vCPU-hours.", "These runs were for 5 cuts of its faces together."]}}